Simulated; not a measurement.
{"formula": "Mg2Pt3Zn", "space_group": "P-3m1", "property": "orbital make-up of the electronic states", "method": {"name": "r²SCAN, with Löwdin's projections of the states", "program": "our DFT code", "known_error": "In our tests on 61 crystals, our DFT code and VASP agreed within 0.05 eV on a centre and 1 point on a share nine times in ten, but another choice of orbitals often changes a share by 10 to 60% of itself, and typically moves a centre by 0.1 eV, or by 0.3 for an early metal's d and 0.7 for a metal's p."}, "notes": ["Our DFT code projects the states on free atoms' orbitals, made orthogonal by Löwdin's method, and our own script averages over energy, so counts and shares are approximate.", "A shell's centre is the mean energy of the middle 80% of its filled states, over all its element's atoms, and its marks are the means around their 10% and 90% points. Its count includes its share of the bonds, so a formally empty shell has one too.", "In our tests against measurement (in arXiv:1505.05245 and arXiv:2007.11150), r²SCAN put the d states of Zn and Cd 1.6 to 3.2 eV too high.", "Energies are from the Fermi level, and states are counted down to −12 eV, or −17 for Zn 3d. A shell may have gaps between its marks, so its centre is a mean and needn't be a level. Weight in a distant band can pull a mark far out, and the centre too.", "Densities of states are of both spins, and are converged to about 5%, except beside narrow peaks and in dips. Those at the Fermi level are averaged over about 0.1 eV, so beside a steep edge they take in its tail.", "These states are calculated without spin–orbit coupling, which would split Pt 5d."], "caution": "Some of these results are doubtful; see the notes after them.", "structure": {"cell": {"a": 4.391, "c": 5.36}, "sites": [["Mg", "2d", "1/3", "2/3", 0.1669], ["Pt", "1a", 0, 0, 0], ["Pt", "2d", "1/3", "2/3", 0.6621], ["Zn", "1b", 0, 0, 0.5]], "relaxed_in": "r²SCAN", "starting_structure": "a calculated one from the Alexandria database"}, "values": {"filled_shells": {"Pt 5d": {"electrons_per_atom": 9.4, "centre_eV": -3.51, "lower_mark_eV": -5.4, "upper_mark_eV": -2.0}, "Zn 3d": {"electrons_per_atom": 10.0, "centre_eV": -7.45, "lower_mark_eV": -7.6, "upper_mark_eV": -6.5}}, "states_at_the_fermi_level_per_eV_per_atom": 0.5, "mean_states_per_eV_per_atom_in_ranges_from_the_fermi_level": {"−1.5 to 0 eV": 0.26, "−0.3 to 0 eV": 0.36, "0 to 0.3 eV": 0.4, "0 to 1.5 eV": 0.31}, "shares_at_the_fermi_level_percent": {"Pt 5d": 49, "the rest": 51}, "states_at_the_fermi_level_per_eV_per_atom_of_its_element": {"Pt 5d": 0.49, "Zn 3d": 0.009}}, "ground_state": {"method": "r²SCAN", "program": "our DFT code", "energy_above_hull_meV_per_atom": 46, "magnetic_order": "none"}, "notes_on_the_results": {"notes": ["Within 1.5 eV of the Fermi level the density of states, per eV and atom and averaged over about 0.1 eV, is highest (0.50) at −0.05 eV. Within 1.5 eV of the Fermi level it is lowest (0.12) at −0.55 eV.", "The rest of the states lies in shells that aren't named, such as most elements' outer s, or in no orbital, as between the atoms. At the Fermi level it is so large that the named shells are a poor description. Most metals' empty p shells aren't projected on, so their neighbours' counts and shares take in part of that weight.", "The remaining notes are on the crystal's structure and ground state.", "Another structure of this formula, one from Alexandria in space group Cmmm, lies 43 meV per atom below the crystal."]}, "run_times": {"this_property": ["Our DFT code, r²SCAN single point with density of states (6 atoms, 567 k-points, 3,468-point k-mesh for the density of states): 49 s on 4 vCPUs (Intel Xeon)."]}}